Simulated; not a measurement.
{"formula": "BaPdZn2", "space_group": "R3m", "property": "orbital make-up of the electronic states", "method": {"name": "r²SCAN, with Löwdin's projections of the states", "program": "our DFT code", "known_error": "In our tests on 61 crystals, our DFT code and VASP agreed within 0.05 eV on a centre and 1 point on a share nine times in ten, but another choice of orbitals often changes a share by 10 to 60% of itself, and typically moves a centre by 0.1 eV, or by 0.3 for an early metal's d and 0.7 for a metal's p."}, "notes": ["Our DFT code projects the states on free atoms' orbitals, made orthogonal by Löwdin's method, and our own script averages over energy, so counts and shares are approximate.", "A shell's centre is the mean energy of the middle 80% of its filled states, over all its element's atoms, and its marks are the means around their 10% and 90% points. Its count includes its share of the bonds, so a formally empty shell has one too.", "In our tests against measurement (in arXiv:1505.05245 and arXiv:2007.11150), r²SCAN put the d states of Zn and Cd 1.6 to 3.2 eV too high.", "Energies are from the Fermi level, and states are counted down to −12 eV, or −17 for Ba 5p and Zn 3d. A shell may have gaps between its marks, so its centre is a mean and needn't be a level. Weight in a distant band can pull a mark far out, and the centre too.", "Densities of states are of both spins, and are converged to about 5%, except beside narrow peaks and in dips. Those at the Fermi level are averaged over about 0.1 eV, so beside a steep edge they take in its tail.", "The empty d shell of Ba is projected on for the shares, and not for the counts.", "The d shell of Ba is wide enough to take in part of the neighbours' states, so its weight at the Fermi level can be too high.", "These states are calculated without spin–orbit coupling, which would split Ba 5p."], "caution": "Some of these results are doubtful; see the notes after them.", "structure": {"cell": {"a": 4.453, "c": 16.987}, "sites": [["Ba", "3a", 0, 0, 0], ["Pd", "3a", 0, 0, 0.1881], ["Zn", "3a", 0, 0, 0.5111], ["Zn", "3a", 0, 0, 0.8116]], "relaxed_in": "r²SCAN", "starting_structure": "a calculated one from the Alexandria database"}, "values": {"filled_shells": {"Ba 5p": {"electrons_per_atom": 6.0, "centre_eV": -14.24, "lower_mark_eV": -14.4, "upper_mark_eV": -14.1}, "Pd 4d": {"electrons_per_atom": 9.6, "centre_eV": -3.15, "lower_mark_eV": -4.5, "upper_mark_eV": -2.3}, "Zn 3d": {"electrons_per_atom": 10.0, "centre_eV": -7.49, "lower_mark_eV": -7.9, "upper_mark_eV": -7.1}}, "states_at_the_fermi_level_per_eV_per_atom": 0.59, "mean_states_per_eV_per_atom_in_ranges_from_the_fermi_level": {"−1.5 to 0 eV": 0.4, "−0.3 to 0 eV": 0.43, "0 to 0.3 eV": 0.65, "0 to 1.5 eV": 0.64}, "shares_at_the_fermi_level_percent": {"Ba 5d": 36, "Pd 4d": 7, "Zn 3d": 1, "the rest": 56}, "states_at_the_fermi_level_per_eV_per_atom_of_its_element": {"Ba 5d": 0.84, "Pd 4d": 0.17, "Zn 3d": 0.008}}, "ground_state": {"method": "r²SCAN", "program": "our DFT code", "energy_above_hull_meV_per_atom": 6, "magnetic_order": "none"}, "notes_on_the_results": {"notes": ["Within 1.5 eV of the Fermi level the density of states, per eV and atom and averaged over about 0.1 eV, is highest (0.83) at the upper end of that range. Within 1.5 eV of the Fermi level it is lowest (0.31) at −0.35 eV.", "The rest of the states lies in shells that aren't named, such as most elements' outer s, or in no orbital, as between the atoms. At the Fermi level it is so large that the named shells are a poor description. Most metals' empty p shells aren't projected on, so their neighbours' counts and shares take in part of that weight.", "The remaining notes are on the crystal's structure and ground state.", "The crystal lies 6 meV per atom above another structure of this formula, one from OQMD in space group Cmcm."]}, "run_times": {"this_property": ["Our DFT code, r²SCAN single point with density of states, 2 runs (4 atoms, 10×10×10 k-mesh, 18×18×18 k-mesh for the density of states): 19 to 25 s each on 16 vCPUs (AMD EPYC).", "Of these, the runs added for the analysis of the shells (methods run: r²SCAN) used 5.1 vCPU-minutes.", "Of these, the runs added for the analysis of the Fermi level (methods run: r²SCAN) used 6.7 vCPU-minutes.", "A calculation may also rest on runs that weren't added for it."]}}